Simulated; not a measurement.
{"material": "Sb(0001) on AlF₃(01−12) (rhombohedral trifluoride structure)", "family": "metal films on oxides and halides", "design": {"metal": "Sb(0001)", "substrate": "AlF3(01-12)"}, "interface": "Sb(0001) on AlF₃(01−12) (rhombohedral trifluoride structure)", "metal_structure": "α-arsenic", "model": "A clean film on a clean face, at 0 K. It is strained to a common cell with at least six of its atoms to a layer, and never to a smaller one or a multiple of that, even where the two lattices match, so it usually meets the face at many different sites. The work of adhesion is the work to part them, or twice the metal's surface energy if that is less. The contact angle follows from it by the Young–Dupré equation.", "method": "r²SCAN+rVV10 with PAW at 450 eV, in the DFT code. The learned potential PET-MAD searched for the face's reconstruction and the film's placing, and DFT relaxed the lowest that it found, with the ceramic's lower half held and the film's outer layers rigid. There is no dipole correction. Each material's crystal and surface energy, and an insulator's band edges, were calculated once beforehand, and aren't among this design's timed runs.", "check_against_measurements": {"summary": "The work of adhesion was compared with published wetting, mostly read at second hand (Harding 1970, Ogino 1973, Li 1992, Gladkikh 2015, and others). Nearly all is of liquid drops, whose works were divided by 0.78, the median ratio of the liquids' measured tensions to the calculated surface energies. On 46 pairs, changes were 0.73 J/m² off, against 0.84 for predicting none, but changes of substrate alone were no better than predicting none, and Fe, Co and Ni on silica came out about 1 J/m² too low. So the least change is supported only for a change of metal. A single contact angle, fitted to all pairs, does better, at 0.60. Pairs that reacted in the laboratory were left out, though some are allowed here, such as Ti on MgO. The angle was not scored, and the height and the barrier are unchecked. Three pairs that were found later, on Y₂O₃ and BaTiO₃, were missed by 0.4 to 0.6 J/m², and leave those figures nearly as they are. Only 16 of the listed crystals were compared, so the rest are unchecked, as are films of Sb, Bi and compounds.", "properties": {"work of adhesion": {"bar": "missed, with an error in a change of 0.73 J/m² where at most 0.45 was allowed, and 73% of signs right where 80% were needed", "least_change_taken_as_resolved": "0.8 J/m²"}}, "failed": {"a work of adhesion's change between two substrates": "an error in a change of 0.68 J/m², against a bar of 0.45 and 0.60 for predicting no change"}}, "warnings": ["This face is polar, so half of its outermost plane was moved to the slab's other side. A real one may be compensated otherwise.", "To fit the cell, the film is strained by over 7% in one direction, far more than a thick film would hold. The work to part is that strained film's, while the metal's surface energy, which sets the contact angle and caps the work of adhesion, is the unstrained one."], "work_of_adhesion_J_per_m2": 0.21, "work_to_part_J_per_m2": 0.21, "work_to_part_before_sides_relax_J_per_m2": 0.23, "work_to_part_by_PET_MAD_J_per_m2": 0.22, "given_back_as_sides_relax_J_per_m2": {"film": 0.01, "ceramic": 0.01}, "contact_angle_degrees": 107, "metal_surface_energy_J_per_m2": 0.3, "ceramic_surface_energy_mean_of_both_faces_J_per_m2": 1.2, "first_layer_above_highest_ceramic_atom_angstrom": 2.41, "first_layer_to_nearest_ceramic_atom": {"Sb–F": {"least_angstrom": 3.1, "mean_angstrom": 3.21, "film_atoms": 6, "film_atoms_near_the_least": 6, "near_means_within_angstrom": 0.35}, "Sb–Al": {"least_angstrom": 4.35, "mean_angstrom": 4.45, "film_atoms": 6, "film_atoms_near_the_least": 6, "near_means_within_angstrom": 0.35}}, "in_the_top_angstrom_of_a_cell_of_the_bare_face": "1 F", "area_angstrom2": 96.1, "film_principal_strains": [0.0707, -0.078], "angle_as_laid_between_film_shortest_in_plane_bond_and_face_shortest_repeat_degrees": 11.8, "k_mesh": [4, 2, 1], "electron_barrier_with_HSE06_edges_eV": 1.87, "ceramic_HSE06_gap_on_its_mesh_eV": 10.71, "barrier_range_over_the_middle_atoms_eV": 1.22, "barrier_definition": "The bulk's HSE06 conduction edge, lined up on the electrostatic potential at the slab's middle atoms, less the slab's r²SCAN+rVV10 Fermi level. The range is the span of those atoms' line-ups. That span is between single sites of a thin, relaxed slab, and isn't the mean's error. In 173 test designs the innermost atoms alone moved the mean by at most about 0.25 eV.", "bulk_HSE06_and_r2SCAN_edges_seconds_on_16_CPUs": 45, "crystals": ["AlF₃ is indexed in R-3c, with a = 4.802 Å, c = 12.491 Å, as DFT relaxed it. It started from the Crystallography Open Database's entry 1000467, which PET-MAD relaxed first.", "Sb is indexed in R-3m, with a = 4.328 Å, c = 11.344 Å, as DFT relaxed it. It started from the Crystallography Open Database's entry 9009655, which PET-MAD relaxed first."], "structure_relaxed_by_PET_MAD": {"cell_angstrom": [[4.802, 5.002, 0.0], [-9.603, 10.004, 0.0], [0.0, 0.0, 33.18]], "elements": ["F", "F", "F", "F", "F", "F", "F", "F", "F", "F", "F", "F", "Al", "Al", "Al", "Al", "Al", "Al", "Al", "Al", "F", "F", "F", "F", "F", "F", "F", "F", "F", "F", "F", "F", "F", "F", "F", "F", "F", "F", "F", "F", "F", "F", "F", "F", "Al", "Al", "Al", "Al", "Al", "Al", "Al", "Al", "F", "F", "F", "F", "F", "F", "F", "F", "F", "F", "F", "F", "F", "F", "F", "F", "F", "F", "F", "F", "F", "F", "F", "F", "Al", "Al", "Al", "Al", "Al", "Al", "Al", "Al", "F", "F", "F", "F", "F", "F", "F", "F", "F", "F", "F", "F", "Sb", "Sb", "Sb", "Sb", "Sb", "Sb", "Sb", "Sb", "Sb", "Sb", "Sb", "Sb", "Sb", "Sb", "Sb", "Sb", "Sb", "Sb", "Sb", "Sb", "Sb", "Sb", "Sb", "Sb", "Sb", "Sb", "Sb", "Sb", "Sb", "Sb", "Sb", "Sb", "Sb", "Sb", "Sb", "Sb"], "positions_angstrom": [[-1.917, 7.201, 5.5], [-6.719, 7.201, 5.5], [-6.719, 12.204, 5.5], [-1.917, 2.199, 5.5], [-3.512, 5.631, 6.813], [-3.512, 10.633, 6.813], [-8.314, 10.633, 6.813], [1.29, 5.631, 6.813], [-3.908, 8.175, 6.856], [-3.908, 13.177, 6.856], [0.893, 3.173, 6.856], [0.893, 8.175, 6.856], [-4.8, 9.586, 7.382], [-4.8, 14.588, 7.382], [0.002, 4.584, 7.382], [0.002, 9.586, 7.382], [-2.433, 7.102, 7.082], [-2.433, 12.104, 7.082], [-7.235, 12.104, 7.082], [2.368, 7.102, 7.082], [-1.445, 8.598, 7.564], [-6.246, 8.598, 7.564], [3.357, 3.596, 7.564], [-1.445, 3.596, 7.564], [-1.032, 5.992, 7.54], [-1.032, 10.994, 7.54], [-5.834, 10.994, 7.54], [3.769, 5.992, 7.54], [-2.861, 7.006, 8.924], [-2.861, 12.009, 8.924], [-7.662, 12.009, 8.924], [1.941, 7.006, 8.924], [-4.255, 9.516, 9.027], [-9.056, 9.516, 9.027], [0.547, 4.514, 9.027], [-4.255, 4.514, 9.027], [-0.957, 7.931, 10.357], [-5.759, 7.931, 10.357], [-5.759, 12.933, 10.357], [-0.957, 2.928, 10.357], [-1.443, 5.43, 10.357], [-1.443, 10.432, 10.357], [-6.245, 10.432, 10.357], [3.358, 5.43, 10.357], [-2.401, 6.913, 10.707], [-2.401, 11.916, 10.707], [-7.202, 11.916, 10.707], [2.401, 6.913, 10.707], [-4.802, 9.414, 10.707], [-4.802, 14.417, 10.707], [-0.0, 4.412, 10.707], [0.0, 9.414, 10.707], [-3.363, 8.38, 11.107], [-3.362, 13.383, 11.11], [1.44, 3.377, 11.11], [1.439, 8.379, 11.108], [-3.832, 5.89, 11.109], [-3.833, 10.893, 11.108], [-8.632, 10.893, 11.11], [0.972, 5.891, 11.107], [-0.455, 9.306, 12.536], [-5.264, 9.317, 12.534], [-5.283, 14.33, 12.521], [-0.476, 4.317, 12.517], [-1.833, 6.814, 12.41], [-1.839, 11.789, 12.406], [-6.618, 11.804, 12.4], [2.988, 6.826, 12.403], [-3.405, 5.307, 13.943], [-3.433, 10.298, 14.002], [-8.226, 10.312, 13.922], [1.402, 5.32, 13.85], [-3.854, 7.706, 13.91], [-3.876, 12.695, 13.845], [0.955, 2.707, 13.876], [0.971, 7.716, 13.958], [-4.868, 9.197, 14.347], [-4.844, 14.205, 14.314], [-0.012, 4.231, 14.306], [-0.037, 9.228, 14.345], [-2.386, 6.734, 14.042], [-2.413, 11.724, 14.031], [-7.193, 11.729, 14.019], [2.434, 6.736, 14.03], [-1.513, 8.148, 14.621], [-6.364, 8.151, 14.586], [-6.325, 13.146, 14.593], [-1.476, 3.143, 14.611], [-1.083, 5.702, 14.644], [-1.101, 10.711, 14.639], [-5.914, 10.696, 14.655], [3.699, 5.687, 14.668], [-4.439, 9.045, 15.978], [-4.328, 14.075, 15.923], [0.539, 4.177, 15.907], [0.426, 9.164, 15.974], [-0.708, 3.043, 18.456], [3.306, 3.932, 18.44], [-3.837, 6.443, 18.337], [0.131, 7.221, 18.407], [-7.047, 9.767, 18.386], [-3.045, 10.634, 18.357], [2.429, 6.317, 19.984], [1.659, 2.152, 19.934], [-0.713, 9.698, 19.85], [-1.561, 5.498, 19.921], [-3.92, 13.025, 19.894], [-4.694, 8.856, 19.861], [0.768, 4.388, 22.388], [-0.032, 0.219, 22.388], [-2.433, 7.722, 22.388], [-3.233, 3.554, 22.388], [-5.634, 11.057, 22.388], [-6.434, 6.889, 22.388], [-0.833, 2.72, 23.899], [3.169, 3.554, 23.899], [-4.034, 6.055, 23.899], [-0.032, 6.889, 23.899], [-7.235, 9.39, 23.899], [-3.233, 10.224, 23.899], [2.368, 6.055, 26.17], [1.568, 1.886, 26.17], [-0.833, 9.39, 26.17], [-1.633, 5.221, 26.17], [-4.034, 12.725, 26.17], [-4.834, 8.556, 26.17], [0.768, 4.388, 27.68], [-0.032, 0.219, 27.68], [-2.433, 7.722, 27.68], [-3.233, 3.554, 27.68], [-5.634, 11.057, 27.68], [-6.434, 6.889, 27.68]]}, "structure_relaxed_by_DFT": {"cell_angstrom": [[4.802, 5.002, 0.0], [-9.603, 10.004, 0.0], [0.0, 0.0, 33.18]], "elements": ["F", "F", "F", "F", "F", "F", "F", "F", "F", "F", "F", "F", "Al", "Al", "Al", "Al", "Al", "Al", "Al", "Al", "F", "F", "F", "F", "F", "F", "F", "F", "F", "F", "F", "F", "F", "F", "F", "F", "F", "F", "F", "F", "F", "F", "F", "F", "Al", "Al", "Al", "Al", "Al", "Al", "Al", "Al", "F", "F", "F", "F", "F", "F", "F", "F", "F", "F", "F", "F", "F", "F", "F", "F", "F", "F", "F", "F", "F", "F", "F", "F", "Al", "Al", "Al", "Al", "Al", "Al", "Al", "Al", "F", "F", "F", "F", "F", "F", "F", "F", "F", "F", "F", "F", "Sb", "Sb", "Sb", "Sb", "Sb", "Sb", "Sb", "Sb", "Sb", "Sb", "Sb", "Sb", "Sb", "Sb", "Sb", "Sb", "Sb", "Sb", "Sb", "Sb", "Sb", "Sb", "Sb", "Sb", "Sb", "Sb", "Sb", "Sb", "Sb", "Sb", "Sb", "Sb", "Sb", "Sb", "Sb", "Sb"], "positions_angstrom": [[-1.917, 7.201, 5.5], [-6.719, 7.201, 5.5], [-6.719, 12.204, 5.5], [-1.917, 2.199, 5.5], [-3.512, 5.631, 6.813], [-3.512, 10.633, 6.813], [-8.314, 10.633, 6.813], [1.29, 5.631, 6.813], [-3.908, 8.175, 6.856], [-3.908, 13.177, 6.856], [0.893, 3.173, 6.856], [0.893, 8.175, 6.856], [-4.8, 9.586, 7.382], [-4.8, 14.588, 7.382], [0.002, 4.584, 7.382], [0.002, 9.586, 7.382], [-2.433, 7.102, 7.082], [-2.433, 12.104, 7.082], [-7.235, 12.104, 7.082], [2.368, 7.102, 7.082], [-1.445, 8.598, 7.564], [-6.246, 8.598, 7.564], [3.357, 3.596, 7.564], [-1.445, 3.596, 7.564], [-1.032, 5.992, 7.54], [-1.032, 10.994, 7.54], [-5.834, 10.994, 7.54], [3.769, 5.992, 7.54], [-2.861, 7.006, 8.924], [-2.861, 12.009, 8.924], [-7.662, 12.009, 8.924], [1.941, 7.006, 8.924], [-4.255, 9.516, 9.027], [-9.056, 9.516, 9.027], [0.547, 4.514, 9.027], [-4.255, 4.514, 9.027], [-0.957, 7.931, 10.357], [-5.759, 7.931, 10.357], [-5.759, 12.933, 10.357], [-0.957, 2.928, 10.357], [-1.443, 5.43, 10.357], [-1.443, 10.432, 10.357], [-6.245, 10.432, 10.357], [3.358, 5.43, 10.357], [-2.401, 6.913, 10.707], [-2.401, 11.916, 10.707], [-7.202, 11.916, 10.707], [2.401, 6.913, 10.707], [-4.802, 9.414, 10.707], [-4.802, 14.417, 10.707], [0.0, 4.412, 10.707], [0.0, 9.414, 10.707], [-3.358, 8.387, 11.064], [-3.357, 13.39, 11.066], [1.445, 3.384, 11.067], [1.444, 8.386, 11.065], [-3.837, 5.898, 11.064], [-3.84, 10.901, 11.064], [-8.638, 10.9, 11.066], [0.966, 5.898, 11.064], [-0.451, 9.311, 12.49], [-5.26, 9.32, 12.489], [-5.267, 14.327, 12.485], [-0.456, 4.316, 12.485], [-1.856, 6.817, 12.396], [-1.871, 11.796, 12.396], [-6.654, 11.811, 12.392], [2.962, 6.831, 12.393], [-3.414, 5.324, 13.862], [-3.435, 10.307, 13.924], [-8.229, 10.325, 13.868], [1.396, 5.341, 13.807], [-3.844, 7.724, 13.848], [-3.864, 12.71, 13.821], [0.965, 2.724, 13.865], [0.982, 7.738, 13.892], [-4.849, 9.202, 14.33], [-4.828, 14.214, 14.312], [0.001, 4.244, 14.312], [-0.02, 9.236, 14.327], [-2.393, 6.742, 14.053], [-2.414, 11.728, 14.052], [-7.193, 11.734, 14.042], [2.43, 6.748, 14.046], [-1.493, 8.158, 14.569], [-6.337, 8.154, 14.542], [-6.302, 13.15, 14.556], [-1.46, 3.153, 14.576], [-1.089, 5.696, 14.593], [-1.094, 10.701, 14.585], [-5.902, 10.688, 14.604], [3.707, 5.684, 14.612], [-4.384, 9.044, 15.929], [-4.288, 14.09, 15.891], [0.586, 4.219, 15.882], [0.494, 9.177, 15.919], [-0.738, 3.024, 18.416], [3.271, 3.938, 18.392], [-3.831, 6.47, 18.276], [0.141, 7.199, 18.361], [-7.077, 9.817, 18.335], [-3.055, 10.69, 18.28], [2.412, 6.318, 19.964], [1.629, 2.18, 19.909], [-0.727, 9.723, 19.759], [-1.577, 5.51, 19.868], [-3.947, 13.067, 19.838], [-4.709, 8.906, 19.776], [0.782, 4.381, 22.318], [-0.018, 0.213, 22.318], [-2.419, 7.716, 22.318], [-3.22, 3.548, 22.318], [-5.62, 11.051, 22.318], [-6.42, 6.882, 22.318], [-0.819, 2.714, 23.828], [3.182, 3.548, 23.828], [-4.02, 6.049, 23.828], [-0.018, 6.882, 23.828], [-7.221, 9.384, 23.828], [-3.22, 10.217, 23.828], [2.382, 6.049, 26.099], [1.582, 1.88, 26.099], [-0.819, 9.384, 26.099], [-1.619, 5.215, 26.099], [-4.02, 12.718, 26.099], [-4.82, 8.55, 26.099], [0.782, 4.381, 27.61], [-0.018, 0.213, 27.61], [-2.419, 7.716, 27.61], [-3.22, 3.548, 27.61], [-5.62, 11.051, 27.61], [-6.42, 6.882, 27.61]]}, "run_times": ["search of a film's placings with PET-MAD (132 atoms): 66 s on 16 vCPUs (Intel Xeon).", "r²SCAN+rVV10 relaxation of a slab, 5 runs (36 to 132 atoms): 30 to 264 s each on 16 vCPUs (AMD EPYC, Intel Xeon).", "r²SCAN+rVV10 levels of a slab (132 atoms): 90 s on 16 vCPUs (Intel Xeon)."]}